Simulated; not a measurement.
{"formula": "PbHgTi2O6", "space_group": "C2/c", "property": "Bader charges", "method": {"name": "r²SCAN, with Bader's analysis of the density", "program": "our DFT code", "known_error": "In our tests on over 100 crystals, our DFT code's and VASP's mean charges of an element differed by 0.01 e in the median, and by about 0.3 e at most, in perchlorates, where our DFT code's match a calculation with all the electrons."}, "notes": ["Sites are numbered by element in the order of the structure's list, and are given only where an element's atoms differ by 0.05 e or more.", "A Bader charge is not an oxidation state: in a salt it's usually smaller, and in an alloy it also counts how the atoms share the space.", "Our own script averages the atoms' charges, and gives any maximum of the density on a bond between two like atoms of a non-metal or metalloid to those atoms.", "The values leave out spin–orbit coupling.", "The remaining notes are on the crystal's structure and ground state.", "The gap in r²SCAN is typically 20 to 30% too narrow, by our tests."], "structure": {"cell": {"a": 9.437, "b": 11.268, "c": 6.429, "beta": 114.54}, "sites": [["Pb", "4e", 0, 0.0925, 0.25], ["Hg", "4e", 0, 0.7434, 0.25], ["Ti", "8f", 0.1489, 0.4289, 0.1867], ["O", "8f", 0.1115, 0.4585, 0.4524], ["O", "8f", 0.1171, 0.2743, 0.0927], ["O", "8f", 0.1432, 0.0639, 0.6794]], "relaxed_in": "r²SCAN", "starting_structure": "a calculated one from the Alexandria database"}, "values": {"mean_charges_e": {"Pb": 1.48, "Hg": 1.03, "Ti": 2.26, "O": -1.17}, "charges_of_unlike_sites_e": {"O1": -1.27, "O2": -1.08, "O3": -1.18}, "mean_basin_volumes_Å3": {"Pb": 22.5, "Hg": 22.7, "Ti": 7.9, "O": 15.6}}, "ground_state": {"method": "r²SCAN", "program": "our DFT code", "energy_above_hull_meV_per_atom": 65, "magnetic_order": "none"}, "run_times": {"this_property": ["Our DFT code, r²SCAN single point with Bader charges (20 atoms, 120 k-points): 18 s on 16 vCPUs (Intel Xeon)."]}}